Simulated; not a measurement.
{"formula": "Ni8GeSi7", "space_group": "P-1", "property": "lattice thermal conductivity", "of": {"temperature_K": 300}, "method": {"name": "the phonons' Boltzmann equation with three-phonon, four-phonon and isotope scattering but none by electrons, and wave-like tunnelling between branches, on forces from r²SCAN", "program": "The DFT code, phono3py 4.13 and FourPhonon 1.3, with our own scripts for the force constants", "known_error": "In our test on six metals, against the lattice's part in published calculations that have the electrons' scattering, three came within 15% and three were about 2 to 4 times too high, and four carbides and nitrides that we checked for their high values were 4 to 9 times too high."}, "notes": ["The conductivity is the ordered model's. Scattering by disorder is left out, so the disordered alloy's may be several times lower, above all where it mixes unlike masses.", "The conductivity is a mean over directions, for the perfect lattice as it is at 0 K, whether or not that survives to this temperature.", "The force constants were fitted to the forces in 142 randomly displaced supercells, without the long-range forces of Born charges, which need a gap.", "In r²SCAN the crystal has no gap, or one of under 0.1 eV. Heat that electrons carry, which is most of a good metal's, is left out, and so is their scattering of phonons. In our test, InAs, InSb and black phosphorus, whose calculated gaps are under 0.1 eV, came within 13% of their measured conductivities. Cu, TiC and θ-TaN came within 15% of the lattice's part in published calculations that have that scattering, but W was 4 times as high. Al was about 2 to 3.5 times as high as published even without it. TiN, HfN, TaC and NbC, which were checked for their high values, were 4 to 9 times as high as published lattice parts.", "The strongest bonds set the cubic forces' share, which says little of a loosely held atom.", "The carriers' medians are weighted by the heat that each mode carries, and that of the free path needn't be the product of the other two. These medians follow whichever modes still carry the heat, so more scattering can raise them.", "Branches are counted from the lowest at each wavevector.", "The phonons' mesh has 125 wavevectors, and a listed mode's share of the heat is that of all its equivalent wavevectors together. The modes nearest Γ also stand for the longer waves that the mesh misses, so their shares, and those of the lowest frequencies, depend on the mesh.", "Tunnelling between branches is in the conductivity, and is left out of the shares of the heat and of the medians.", "The grains' walls are taken to scatter every phonon. The values by axis within one grain have the bulk crystal's tunnelling.", "This cell is nearly made up of copies of a smaller one, whose branches it folds together, so tunnelling's share isn't settled. In our test, on structures that a learned potential relaxed and with its forces, practically pure MgO, Si and AlN in cells of 16 to 64 atoms got 11 to 25% less conductivity than in their own cells, and up to 22% of it counted as tunnelling, against under 1%.", "An element's sites are numbered in the order in which the structure lists them.", "The heat capacity and the diffusivity too are the vibrations' alone.", "The supercells' electrons are smeared by 0.2 eV, which weakens any anomaly that comes from the Fermi surface.", "Wavevectors q are in the reciprocal axes of the conventional cell."], "values": {"conductivity_W_per_m_K": 7.4, "conductivity_by_axis_W_per_m_K": {"a": 7.7, "b": 7.5, "c": 7.3}, "principal_conductivities_W_per_m_K": [7.0, 7.5, 7.8], "isotopically_pure_conductivity_W_per_m_K": 7.5, "conductivity_in_100_nm_grains_W_per_m_K": 4.9, "conductivity_by_axis_within_one_100_nm_grain_W_per_m_K": {"a": 5.1, "b": 5.0, "c": 4.8}, "frequency_below_which_heat_is_carried_in_100_nm_grains_cm-1": {"50%": 84, "90%": 155}, "percent_of_heat_by_the_lowest_three_branches_in_100_nm_grains": 66, "lattice_thermal_diffusivity_mm2_per_s": 2.5, "isochoric_heat_capacity_MJ_per_m3_K": 3.01, "heat_carriers": {"median_free_path_nm": 43, "median_speed_km_per_s": 3.8, "median_lifetime_ps": 10, "percent_of_heat_capacity_that_carries_half_the_heat": 0.59}, "frequency_below_which_heat_is_carried_cm-1": {"50%": 73, "90%": 135}, "percent_of_heat_by_frequency_cm-1": {"0 to 40": 15, "40 to 60": 17, "60 to 80": 30, "80 to 100": 12, "100 to 120": 12, "120 to 140": 6, "140 to 160": 3, "160 to 180": 2, "over 180": 4}, "percent_of_heat_by_branch": {"1": 28, "2": 21, "3": 27, "4": 4, "5": 3, "6": 2, "7 to 96": 15}, "modes_that_carry_the_most_heat": [{"branch": 3, "at": "q = (0, 0, 1/5)", "equivalent_wavevectors": 2, "frequency_cm-1": 59, "speed_km_per_s": 5.6, "lifetime_ps": 32, "percent_of_heat": 4.3}, {"branch": 3, "at": "q = (0, 1/5, −1/5)", "equivalent_wavevectors": 2, "frequency_cm-1": 73, "speed_km_per_s": 6.8, "lifetime_ps": 15, "percent_of_heat": 3.1}, {"branch": 3, "at": "q = (1/5, 0, 0)", "equivalent_wavevectors": 2, "frequency_cm-1": 73, "speed_km_per_s": 6.9, "lifetime_ps": 14, "percent_of_heat": 3.1}, {"branch": 3, "at": "q = (0, 1/5, 0)", "equivalent_wavevectors": 2, "frequency_cm-1": 73, "speed_km_per_s": 6.8, "lifetime_ps": 14, "percent_of_heat": 3.0}, {"branch": 3, "at": "q = (1/5, 0, −1/5)", "equivalent_wavevectors": 2, "frequency_cm-1": 73, "speed_km_per_s": 6.9, "lifetime_ps": 14, "percent_of_heat": 2.9}, {"branch": 1, "at": "q = (1/5, 0, −1/5)", "equivalent_wavevectors": 2, "frequency_cm-1": 35, "speed_km_per_s": 3.9, "lifetime_ps": 33, "percent_of_heat": 2.3}, {"branch": 1, "at": "q = (1/5, 0, 0)", "equivalent_wavevectors": 2, "frequency_cm-1": 34, "speed_km_per_s": 3.9, "lifetime_ps": 32, "percent_of_heat": 2.2}, {"branch": 3, "at": "q = (1/5, 1/5, −1/5)", "equivalent_wavevectors": 2, "frequency_cm-1": 85, "speed_km_per_s": 6.1, "lifetime_ps": 14, "percent_of_heat": 2.0}], "heat_capacity_weighted_anharmonic_linewidth_percent_of_frequency": 1.1, "cubic_forces_at_classical_thermal_displacements_percent_of_harmonic": 18, "four_phonon_percent_of_heat_carrying_phonons_scattering": 2, "tunnelling_percent_of_conductivity": null}, "structure": {"cell": {"a": 7.595, "b": 7.601, "c": 8.454, "alpha": 114.23, "beta": 114.23, "gamma": 94.96}, "sites": [["Ni", "2i", 0.0291, 0.3311, 0.3689], ["Ni", "2i", 0.0925, 0.2785, 0.8823], ["Ni", "2i", 0.164, 0.9787, 0.6308], ["Ni", "2i", 0.2211, 0.9097, 0.1235], ["Ni", "2i", 0.2841, 0.593, 0.8788], ["Ni", "2i", 0.343, 0.5288, 0.375], ["Ni", "2i", 0.4124, 0.2215, 0.1267], ["Ni", "2i", 0.4712, 0.161, 0.625], ["Ge", "2i", 0.0529, 0.6401, 0.3746], ["Si", "2i", 0.1126, 0.1919, 0.1249], ["Si", "2i", 0.1389, 0.0536, 0.3737], ["Si", "2i", 0.1954, 0.611, 0.1238], ["Si", "2i", 0.3077, 0.8912, 0.8758], ["Si", "2i", 0.3594, 0.4432, 0.6238], ["Si", "2i", 0.3886, 0.3074, 0.8754], ["Si", "2i", 0.447, 0.8625, 0.6262]], "relaxed_in": "r²SCAN", "starting_structure": "an ordered model of a disordered alloy, made by putting other elements into a structure from the Materials Project or the Crystallography Open Database and relaxing it with the learned potential PET-OMat"}, "ground_state": {"method": "r²SCAN", "program": "dft", "energy_above_hull_meV_per_atom": 12, "magnetic_order": "none"}, "notes_on_the_results": {"notes": ["The direction of the lowest principal value lies 7° from the normal to a and b.", "The conductivity would be 2% higher without four-phonon scattering, and unchanged in the relaxation-time approximation.", "Our own correction for the longest sound waves, which phono3py's mesh samples poorly, gives 19% of the conductivity.", "Tunnelling isn't calculated again for the mean values without four-phonon scattering, with one isotope of each element and in grains, but is held at 0.55 W/(m K).", "By the fitted force constants, the lowest optical mode at Γ is 123 cm⁻¹, with 58% of its kinetic energy on Ni (23% on Ni1 and 19% on Ni2), 28% on Ge and 14% on Si; and the lowest mode of the waves that double the cell, at q = (0, 1/2, 0), is 77 cm⁻¹, moving the atoms mostly along c, with 66% of its kinetic energy on Ni (15% on Ni3 and 14% on Ni4) and 27% on Si.", "A separate calculation of its harmonic spectrum, by frozen waves, found no imaginary mode at its own wavevectors."]}, "run_times": {"this_property": ["Drawing of randomly displaced supercells: 7 s on 4 vCPUs (AMD EPYC).", "r²SCAN single point, 146 runs: from 54 s (96 atoms, 18 k-points) to 3.6 min (160 atoms, 18 k-points) on 16 vCPUs (AMD EPYC), summing to 4.5 h.", "phono3py and FourPhonon, phonon Boltzmann transport with three-phonon scattering and randomly sampled four-phonon processes, after a fit of force constants to given forces (32 atoms, 125 three-phonon q-points): 21 min on 32 vCPUs (AMD EPYC).", "Together these used 84 vCPU-hours."]}}